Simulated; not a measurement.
{"formula": "SrCeCuSe4", "space_group": "P2_1/m", "property": "altermagnetism and spin splitting", "method": {"name": "r²SCAN+rVV10", "program": "dft", "known_error": "Its classing of a given order agreed with a second analysis for all 137 antiferromagnets in our tests, so it is as sure as the calculated order and structure."}, "notes": ["In the calculated order, spins are opposed in half of the Ce–Ce pairs at 4.72 Å and in all at 5.75 Å. The real crystal's pattern can be another.", "The remaining notes are on the crystal's structure and ground state.", "r²SCAN leaves the 4f electron of trivalent Ce at the Fermi level, which can make an insulator a metal. A partly filled 4f shell has several states in r²SCAN, and a calculation can end in one that is up to 0.1 eV per atom above the lowest.", "r²SCAN+rVV10 can give a metal moments that are too large, or that the real one lacks, and can choose the wrong order."], "caution": "The crystal's structure or ground state is in some doubt; see the notes after the results.", "structure": {"cell": {"a": 7.18, "b": 5.747, "c": 8.68, "beta": 107.21}, "sites": [["Sr", "2e", 0.2309, 0.25, 0.4348], ["Ce", "2e", 0.227, 0.25, 0.9354], ["Cu", "2e", 0.757, 0.25, 0.8156], ["Se", "2e", 0.9202, 0.25, 0.0953], ["Se", "2e", 0.9346, 0.25, 0.6262], ["Se", "4f", 0.4852, 0.5101, 0.7622]], "relaxed_in": "r²SCAN+rVV10", "starting_structure": "a calculated one from the Alexandria database"}, "values": {"is_altermagnet": false, "largest_spin_moment_within_a_sphere_μB": 0.63}, "ground_state": {"method": "r²SCAN+rVV10", "program": "dft", "energy_above_hull_meV_per_atom": 8, "magnetic_order": "antiferromagnetic"}, "notes_on_the_results": {"notes": ["It isn't an altermagnet, since a translation takes one spin's atoms to the other's, which makes the two spins' bands the same at every k-point. None of the orders that were searched is one.", "The remaining notes are on the crystal's structure and ground state.", "In its magnetic order, a distortion shifts atoms by up to 0.01 Å, which is averaged out in the structure that is given."]}}